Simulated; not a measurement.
{"title": "Selective deposition: binding and first reactions of SiMe₂(tBu)(NMe₂) [(tert-butyl)(dimethylamino)dimethylsilane] on bare Mo(110)", "notation": "A star marks what is bound to the surface. Me is methyl, tBu is tert-butyl and NMe₂ is dimethylamido.", "series": [{"series": "Selective deposition: SiMe₂(tBu)(NMe₂) [(tert-butyl)(dimethylamino)dimethylsilane] on each surface", "what_changes": "the surface"}, {"series": "Selective deposition: each inhibitor on bare Mo(110)", "what_changes": "the inhibitor"}], "method": {"slab": "The slab was cut from the bulk crystal, with 4 atomic layers. The lowest 2 are held at the bulk's places. For this record DFT relaxed all but the 32 held atoms of the slab's 64 (Mo₆₄), in a periodic cell of 10.89 by 10.89 Å at 109° (1.12 nm²) that is 27.5 Å high.", "dft": "Plane-wave PAW DFT, with a cutoff of 510 eV (around which the plane waves fade out), a 3×3 mesh of k-points centred on Γ, Gaussian smearing of 0.2 eV and a dipole correction. Each gas is one molecule in a box, at the same cutoff. Structures were converged on r²SCAN+rVV10's own forces, to 0.03 eV/Å unless a doubt says otherwise, by our optimiser, in which a learned potential only chooses the next point. Each energy is then a single point with a search for lower electronic states, magnetic ones included. The values in optB88-vdW, rev-vdW-DF2 and RPBE are such single points on r²SCAN+rVV10's structures, and not those methods' own minima or saddles. RPBE has no dispersion term, so can put a state that dispersion binds, as it does a large adsorbed molecule, far too high.", "search_for_poses": "Poses of the whole molecule were proposed by the learned potential PET-MAD-S 1.6.0 and another learned potential, from 240 starts and by brief heating. DFT relaxed 6 of the lowest. The bound state is the lowest that stayed whole, of those and of the reactions' own starts, and a lower one may exist.", "search_for_reactions": "The sorts of reaction were chosen by rule, from the molecule's groups and the face's sites. Each was searched with the potential PET-MAD (PET-MAD-S 1.6, learned from r²SCAN without spin), with D3(BJ) added, from many docked starts at a few sites of each kind and from the lowest poses, by climbing from half-made bonds and by driving them. DFT followed the likeliest paths of the likeliest sorts, going by their tops and by how firmly their products are held. A product is its own path's, and a lower one may lie at another site. A saddle has a negative curvature in DFT, and was followed down on both sides. No barrier was searched for between the gas, the bound state and a path's own start. A lower path, or another reaction altogether, may exist.", "warnings": "The optimiser's points go through the program's interface for dynamics, which can warn of a trajectory's energy whenever the search jumps to an unrelated structure. A real change of electronic state at a given structure shows against its single point, and is then listed as a doubt.", "states": "All of these are r²SCAN+rVV10's, unless a key names another method. An atom's number is its place in the cell, and a bonded neighbour is any atom within about 1.3 times the sum of the covalent radii, which at a saddle can be a mere contact. Energies count from the surface before the step, with any arriving gas far away. An imaginary wavenumber is from DFT's curvature along a direction that the optimiser's model gave, so its size is a lower limit. Atoms' moments are Hirshfeld's. Where a molecule has no bound empty level, its LUMO is a state of its box. A d band's centre is taken from 10 eV below the Fermi level to 5 eV above. The dipole is the whole cell's, and is positive where its positive end is on top. Lists of vibrations hold the other atoms still, and so can give a smaller imaginary one. Positions are those of the molecule and the atoms that hold it, with the vacuum along +z."}, "known_errors": ["This method's transition states missed our check against measurements: r²SCAN+rVV10 put 18 of 19, mostly of small molecules on silicon and metals, lower against the gas than experiments do, and was off by 0.38 eV on average (76% of their mean size, or 3.7 decades in a rate at 250 °C), and rev-vdW-DF2 by 0.30 eV (59%). A second check judged r²SCAN+rVV10's mean errors by pass marks that we fixed beforehand. Its measurements are mostly of small molecules, and its desorptions mostly of weakly bound ones, near 200 K. The 55 free-energy barriers to desorption from metals were 22% off, mostly too high, which passes, but is no better than guessing one value for all (rev-vdW-DF2 was 30% off, mostly too low, and misses). Without Au and Ag r²SCAN+rVV10's error is 32%, which would miss. The 31 on bare oxides and graphite were 18% off, which passes (rev-vdW-DF2 was 29% off, and misses). The 20 prefactors of desorption were 1.5 decades off, mostly too high, which only just passes, but is no better than guessing one value for all. The 16 free-energy barriers to a first reaction on metals were 26% off, mostly too low, which misses (rev-vdW-DF2 was 26% off, mostly too low, and misses). The 14 free-energy barriers to a layer's decomposition on metals were 51% off, mostly too high, which misses, and is no better than guessing one value for all (rev-vdW-DF2 was 50% off, and misses). The worst was four times too high, in a perfect layer that left its fragments no free site, and 3 more layers gave no value. The 10 chances that a precursor reacts at a collision were 4.2 decades off, too high in 8, which misses, and is no better than guessing one value for all (rev-vdW-DF2 was 4.0 decades off, too high in 8, and misses). About half of those references are our estimates from the dose that saturates a face, whereas the calculation is for its best site. The 12 chances that H₂ or CH₄ reacts at a collision with a metal were 1.6 decades off, too high in 12, which passes (rev-vdW-DF2 was 1.0 decades off, too high in 10, and passes). The 43 full layers' densities were 27% off, which misses. On metals the outcome was right for 42 of 43 molecules that react on heating, and 18 of 27 that leave whole, which misses. Another 5 of its slowest cases hadn't ended. No rate was checked for a precursor of Mo, Ru or Hf, on a native oxide, or for any precursor on a layer.", "In r²SCAN+rVV10, 39 bound states moved by 0.02 eV on average (1% of the binding), and by 0.2 eV at most. The tops of 34 fastest reactions moved by 0.11 eV (11% of the barrier): four were lower by 0.1 to 0.5 eV, and three were higher, the worst by 0.8 and 1.2 eV. Once a slower reaction's top fell by 0.5 eV, which made it the fastest. Both searches share their potentials and their rules for sites, so they can miss the same path.", "Outside the rates, energies are electronic ones, extrapolated to no smearing, with no zero-point, thermal or entropy terms and no spin–orbit coupling. They hold for this slab and coverage, and the slab's size wasn't varied for this case.", "The face is one ideal slab, without steps, defects or impurities other than any that its description names, and it carries one such molecule in each cell.", "These are calculated steps on ideal slabs, and no forecast of whether or where a film grows, even where the methods agree. A rule that we built on such steps called 22 of 50 published cases of selective deposition rightly (44%), where always saying “no selectivity” gets 25."], "binding": {"value": {"quantity": "adsorption energy, which is negative where it binds. With its sign turned it's the barrier to desorption, if none lies in the way of adsorption", "eV": {"r²SCAN+rVV10": -1.24, "optB88-vdW": -1.05, "rev-vdW-DF2": -0.99, "RPBE": 0.76}, "agreement": "The slab's 3 methods with dispersion agree on the sign, and span 0.25 eV, or 20% of r²SCAN+rVV10's value. RPBE, without dispersion, has the opposite sign to r²SCAN+rVV10."}, "relaxed_poses_above_the_lowest_in_r²SCAN+rVV10_eV": "0.00, 0.00, 0.00, 0.00, 0.23, 0.25. These are the relaxations' own energies, before any search for a lower magnetic state.", "held_by": "1 bond between its N and the face's Mo", "shortest_distances_Å": {"its N to the face's Mo": 2.51}, "its_most_stretched_bond": "Si–N, by 5%", "states": {"the surface alone": {"bonded_neighbours_Å": {"Mo50": "10 Mo at 2.65 to 3.15", "Mo54": "10 Mo at 2.65 to 3.14"}, "bader_charges_e": {"Mo50": -0.07, "Mo54": -0.07}, "work_function_eV": 4.74, "d_band_centres_from_the_fermi_level_eV": {"Mo50": -0.34, "Mo54": -0.34}, "dipole_e_Å": 0.08}, "the free molecule": {"bonded_neighbours_Å": {"Si65": "N88 1.73, C66 1.87, C70 1.87, C75 1.91", "H69": "C66 1.09", "N88": "C87 1.45, C89 1.45, Si65 1.73"}, "bader_charges_e": {"Si65": 2.99, "H69": 0.0, "N88": -1.53}, "homo_lumo_gap_eV": {"r²SCAN+rVV10": 4.62}}, "the bound molecule": {"bonded_neighbours_Å": {"Mo50": "N88 2.51, 10 Mo at 2.73 to 3.20", "Mo54": "10 Mo at 2.69 to 3.17", "Si65": "N88 1.82, C70 1.86, C66 1.86, C75 1.92", "H69": "C66 1.11", "N88": "C89 1.47, C87 1.48, Si65 1.82, Mo50 2.51"}, "bader_charges_e": {"Mo50": 0.15, "Mo54": 0.04, "Si65": 2.94, "H69": -0.01, "N88": -1.44, "sum over the atoms from the gas": -0.13}, "work_function_eV": 3.26, "dipole_e_Å": 0.98}}, "vibrations": {"method": "r²SCAN+rVV10, harmonic, with imaginary wavenumbers written as negative", "moving_atoms": "C8H21NSi", "zero_point_energy_less_the_reactants_eV": -0.01, "wavenumbers_per_cm": [3106, 3104, 3098, 3093, 3085, 3083, 3079, 3070, 3062, 3055, 3047, 3003, 2998, 2995, 2989, 2988, 2916, 2898, 2833, 2769, 2727, 1515, 1509, 1501, 1500, 1493, 1479, 1476, 1475, 1471, 1450, 1438, 1427, 1419, 1418, 1403, 1396, 1385, 1382, 1375, 1266, 1231, 1221, 1208, 1204, 1190, 1134, 1116, 1070, 1026, 1022, 1017, 954, 951, 942, 913, 829, 822, 786, 779, 716, 692, 682, 610, 551, 447, 418, 402, 396, 361, 353, 346, 333, 315, 289, 281, 264, 245, 239, 228, 226, 216, 206, 193, 186, 170, 116, 86, 80, 74, 49, 30, 22]}, "positions_Å": "Mo50 2.72 7.69 12.70; Mo54 5.45 7.71 12.64; Si65 3.71 7.19 16.16; C66 5.35 7.67 15.41; H67 6.16 7.74 16.13; H68 5.31 8.64 14.90; H69 5.66 6.86 14.71; C70 3.41 5.35 16.09; H71 3.02 5.02 15.12; H72 2.69 5.01 16.84; H73 4.34 4.81 16.26; C74 4.35 9.14 18.18; C75 3.76 7.74 17.99; C76 4.71 6.73 18.67; C77 2.41 7.66 18.72; H78 4.48 9.34 19.25; H79 5.33 9.24 17.71; H80 3.71 9.93 17.78; H81 5.69 6.70 18.20; H82 4.86 7.03 19.72; H83 4.30 5.72 18.68; H84 1.71 8.43 18.37; H85 1.92 6.69 18.59; H86 2.55 7.82 19.79; C87 1.07 7.41 15.51; N88 2.39 7.97 15.17; C89 2.33 9.42 15.44; H90 0.29 7.93 14.91; H91 1.03 6.35 15.29; H92 0.80 7.58 16.56; H93 3.29 9.91 15.27; H94 1.55 9.89 14.80; H95 2.00 9.63 16.47"}, "reactions": [{"sort": "scission of one of its C–H bonds", "equation": "SiMe₂(tBu)(NMe₂) → C₈H₂₀NSi* + H*, by C–H scission", "reacting_bonds": {"where_the_path's_search_began": "at a C bonded to three H and one Si, over one Mo atom", "bonds_to_break": ["C70–H71"], "pairs_that_the_search_drew_together": ["H71–Mo52", "C70–Mo52"]}, "outcome": "One saddle was found on the path. The product has a lower form, which a learned potential found and DFT relaxed, and the way to it wasn't calculated. The reaction energy is that form's.", "values": [{"quantity": "barrier, from the bound molecule to the highest saddle", "eV": {"r²SCAN+rVV10": 0.43, "optB88-vdW": 0.49, "rev-vdW-DF2": 0.42, "RPBE": 0.61}, "agreement": "The slab's 3 methods with dispersion span 0.07 eV, or 16% of r²SCAN+rVV10's value."}, {"quantity": "energy of the highest saddle, from the reactants apart", "eV": {"r²SCAN+rVV10": -0.81, "optB88-vdW": -0.56, "rev-vdW-DF2": -0.58, "RPBE": 1.37}, "agreement": "The slab's 3 methods with dispersion agree on the sign, and span 0.25 eV, or 31% of r²SCAN+rVV10's value. RPBE, without dispersion, has the opposite sign to r²SCAN+rVV10."}, {"quantity": "reaction energy with all the products on the surface, from the reactants apart", "eV": {"r²SCAN+rVV10": -2.34, "optB88-vdW": -1.98, "rev-vdW-DF2": -2.02, "RPBE": 0.04}, "agreement": "The slab's 3 methods with dispersion agree on the sign, and span 0.36 eV, or 15% of r²SCAN+rVV10's value. RPBE, without dispersion, has the opposite sign to r²SCAN+rVV10."}], "states": [{"state": "the path's start", "is": "a minimum", "energy_eV": -1.24, "lengths_Å": {"C70–H71": 1.11, "H71–Mo52": 2.41, "C70–Mo52": 2.77}, "bonded_neighbours_Å": {"Mo52": "10 Mo at 2.69 to 3.17", "C70": "H72 1.09, H71 1.11, H73 1.11, Si65 1.86", "H71": "C70 1.11"}, "bader_charges_e": {"Mo52": 0.04, "C70": -0.83, "H71": 0.01, "sum over the atoms from the gas": -0.13}, "work_function_eV": 3.26, "dipole_e_Å": 0.98, "other_bonds_since_the_reactants": "Mo49–N88 formed"}, {"state": "the saddle", "is": "a saddle", "energy_eV": -0.81, "lengths_Å": {"C70–H71": 1.46, "H71–Mo52": 1.83, "C70–Mo52": 2.37}, "imaginary_wavenumber_per_cm": 1111, "bonded_neighbours_Å": {"Mo52": "H71 1.83, C70 2.37, 10 Mo at 2.73 to 3.19", "C70": "H72 1.09, H73 1.10, Si65 1.85, Mo52 2.37", "H71": "Mo52 1.83"}, "bader_charges_e": {"Mo52": 0.22, "C70": -1.05, "H71": -0.14, "sum over the atoms from the gas": -0.48}, "work_function_eV": 3.36, "dipole_e_Å": 0.91, "other_bonds_since_the_reactants": "Mo49–N88 formed"}, {"state": "the path's end", "is": "a minimum", "energy_eV": -2.17, "lengths_Å": {"C70–H71": 2.88, "H71–Mo52": 2.04, "C70–Mo52": 2.23}, "bonded_neighbours_Å": {"Mo52": "H71 2.04, C70 2.23, 10 Mo at 2.67 to 3.19", "C70": "H72 1.10, H73 1.13, Si65 1.88, Mo52 2.23, Mo56 2.49", "H71": "Mo64 1.92, Mo63 2.01, Mo52 2.04"}, "bader_charges_e": {"Mo52": 0.38, "C70": -1.19, "H71": -0.5, "sum over the atoms from the gas": -1.07}, "work_function_eV": 3.49, "dipole_e_Å": 0.83, "other_bonds_since_the_reactants": "Mo49–N88, Mo56–C70, Mo56–H73, Mo63–H71 and Mo64–H71 formed"}, {"state": "the settled product", "bonded_neighbours_Å": {"Mo52": "H72 2.02, C70 2.44, 10 Mo at 2.63 to 3.15", "C70": "H73 1.12, H72 1.15, Si65 1.89, Mo53 2.32, Mo56 2.36, Mo52 2.44", "H71": "Mo63 1.93, Mo59 2.03, Mo64 2.05"}, "bader_charges_e": {"Mo52": 0.11, "C70": -1.26, "H71": -0.51}, "work_function_eV": 3.46, "dipole_e_Å": 0.86}], "vibrations_at_its_top": {"method": "r²SCAN+rVV10, harmonic, with imaginary wavenumbers written as negative", "moving_atoms": "C8H21MoNSi", "zero_point_energy_less_the_reactants_eV": -0.17, "wavenumbers_per_cm": [3104, 3102, 3090, 3084, 3081, 3075, 3069, 3061, 3054, 3045, 3029, 3013, 2997, 2992, 2987, 2985, 2952, 2854, 2790, 2765, 1655, 1516, 1508, 1500, 1498, 1491, 1477, 1475, 1472, 1468, 1449, 1426, 1417, 1408, 1402, 1387, 1380, 1377, 1340, 1246, 1233, 1216, 1204, 1188, 1137, 1118, 1078, 1071, 1026, 1023, 1016, 951, 949, 940, 917, 865, 821, 794, 730, 725, 692, 613, 578, 551, 502, 457, 421, 398, 394, 377, 355, 346, 339, 333, 324, 309, 283, 248, 237, 236, 224, 207, 203, 190, 182, 172, 159, 142, 118, 102, 96, 73, 44, 39, 23, -1116]}, "positions_Å": {"the saddle": "Mo49 3.63 5.13 12.68; Mo52 4.51 2.54 12.72; Si65 4.50 4.14 15.86; C66 6.18 4.93 15.63; H67 6.95 4.18 15.45; H68 6.49 5.51 16.51; H69 6.22 5.68 14.81; C70 4.33 2.47 15.08; H71 3.35 2.10 14.06; H72 3.72 1.81 15.70; H73 5.32 1.98 15.03; C74 4.19 5.23 18.54; C75 4.24 3.92 17.76; C76 5.48 3.13 18.21; C77 3.01 3.08 18.13; H78 4.27 5.02 19.61; H79 5.00 5.92 18.28; H80 3.24 5.76 18.40; H81 6.41 3.70 18.07; H82 5.40 2.91 19.28; H83 5.58 2.18 17.68; H84 2.07 3.57 17.88; H85 3.01 2.10 17.65; H86 3.01 2.91 19.21; C87 1.92 4.87 15.41; N88 3.30 5.27 15.08; C89 3.46 6.67 15.51; H90 1.67 5.08 16.45; H91 1.20 5.47 14.82; H92 1.76 3.80 15.22; H93 4.46 7.04 15.31; H94 2.73 7.31 14.96; H95 3.22 6.80 16.57", "the settled product": "Mo49 3.56 5.19 12.75; Mo52 4.53 2.58 12.56; Mo53 6.32 5.09 12.61; Mo56 7.30 2.56 12.64; Mo59 -0.01 0.02 12.61; Mo63 2.74 -0.02 12.60; Mo64 1.80 2.57 12.60; Si65 5.39 4.76 15.63; C66 6.30 6.38 15.86; H67 7.37 6.22 15.73; H68 6.12 6.76 16.88; H69 6.02 7.16 15.16; C70 5.95 3.54 14.30; H71 1.46 0.89 13.71; H72 5.09 2.80 14.49; H73 6.81 2.98 14.75; C74 4.92 4.54 18.47; C75 5.61 3.83 17.30; C76 7.13 3.83 17.56; C77 5.15 2.36 17.26; H78 5.21 4.05 19.41; H79 5.22 5.59 18.55; H80 3.84 4.51 18.41; H81 7.52 4.83 17.73; H82 7.33 3.25 18.47; H83 7.70 3.37 16.75; H84 4.07 2.26 17.13; H85 5.65 1.79 16.48; H86 5.40 1.88 18.22; C87 2.70 4.09 15.68; N88 3.65 5.11 15.18; C89 3.20 6.41 15.74; H90 2.66 4.09 16.78; H91 1.70 4.32 15.30; H92 2.97 3.10 15.32; H93 3.80 7.23 15.35; H94 2.16 6.58 15.45; H95 3.26 6.41 16.84"}}, {"sort": "scission of its Si–NMe₂ bond", "equation": "SiMe₂(tBu)(NMe₂) → SiMe₂(tBu)* + NMe₂*", "reacting_bonds": {"where_the_path's_search_began": "with only the ligand brought to a Mo atom bonded to ten Mo", "bonds_to_break": ["Si65–N88"], "pairs_that_the_search_drew_together": ["N88–Mo49"]}, "outcome": "One saddle was found on the path. The product has a lower form, which a learned potential found and DFT relaxed, and the way to it wasn't calculated. The reaction energy is that form's.", "doubts": ["Some of these results are doubtful; see the notes after them."], "values": [{"quantity": "barrier, from the bound molecule to the highest saddle", "eV": {"r²SCAN+rVV10": 1.8, "optB88-vdW": 1.77, "rev-vdW-DF2": 1.71, "RPBE": 1.75}, "agreement": "The slab's 3 methods with dispersion span 0.09 eV, or 5% of r²SCAN+rVV10's value."}, {"quantity": "energy of the highest saddle, from the reactants apart", "eV": {"r²SCAN+rVV10": 0.56, "optB88-vdW": 0.72, "rev-vdW-DF2": 0.72, "RPBE": 2.5}, "agreement": "The slab's 3 methods with dispersion agree on the sign, and span 0.16 eV, or 29% of r²SCAN+rVV10's value. RPBE, without dispersion, has the same sign as r²SCAN+rVV10."}, {"quantity": "reaction energy with all the products on the surface, from the reactants apart", "eV": {"r²SCAN+rVV10": -2.59, "optB88-vdW": -2.23, "rev-vdW-DF2": -2.29, "RPBE": -0.14}, "agreement": "The slab's 3 methods with dispersion agree on the sign, and span 0.36 eV, or 14% of r²SCAN+rVV10's value. RPBE, without dispersion, has the same sign as r²SCAN+rVV10."}], "states": [{"state": "the saddle", "is": "a saddle", "energy_eV": 0.56, "lengths_Å": {"Si65–N88": 2.84, "N88–Mo49": 2.11}, "imaginary_wavenumber_per_cm": 56, "bonded_neighbours_Å": {"Mo49": "N88 2.11, 10 Mo at 2.74 to 3.20", "Si65": "C66 1.88, C70 1.88, C75 1.92", "N88": "C89 1.45, C87 1.45, Mo49 2.11"}, "bader_charges_e": {"Mo49": 0.34, "Si65": 2.19, "N88": -1.14, "sum over the atoms from the gas": -0.63}, "moments_muB": {"cell": 0.69, "Mo49": 0.01, "Si65": 0.5, "N88": 0.01}, "work_function_eV": 3.61, "dipole_e_Å": 0.76}, {"state": "the settled product", "bonded_neighbours_Å": {"Mo49": "N88 2.19, 10 Mo at 2.68 to 3.17", "Si65": "C70 1.92, C66 1.93, C75 1.96, Mo56 2.61, Mo60 2.78, Mo55 2.82", "N88": "C87 1.47, C89 1.47, Mo49 2.19, Mo50 2.22"}, "bader_charges_e": {"Mo49": 0.26, "Si65": 1.77, "N88": -1.17}, "work_function_eV": 3.54, "dipole_e_Å": 0.8}], "notes_on_the_results": {"doubts": ["Another proposed path, which might be lower, came to nothing in DFT. It reacted in another way first.", "At the saddle none of the step's own bonds is clearly forming or breaking: each is either well beyond a bond's length or little changed by the unstable mode, in which H78 moves most. So it's either a very loose saddle or that of another motion on the way, such as a group's turning. Values that rest on it are this path's, and a better path may lie lower."]}}], "rates": {"about": "Rates are by transition-state theory, from each named method's energies on r²SCAN+rVV10's structures, with a value for each temperature. The spread is the range of the methods' logarithms. rev-vdW-DF2 and optB88-vdW are close kin, so their agreement shows little. Gases are ideal, with their translation, rigid rotation, symmetry number and spin. Calculated vibrations are r²SCAN+rVV10's harmonic ones, of the whole molecule and of the surface's light atoms that it engages. A small imaginary one counts as real, and any under 50 cm⁻¹ is raised to that. Estimated vibrations come from a rule of ours, which turns a gas's rigid motions into soft vibrations and is fitted to calculated ones, so their prefactors are only typical ones. On 919 calculated states, most of them outside that fit, it misses the free energy's thermal part by 12% on average (about 13-fold in a rate at 280 °C), and by far more with bulky ligands, so it's shifted to match a like calculated state where there is one. Every site is taken to cover 0.2 nm², to match the calculated one, to ignore its neighbours and to trap each molecule that strikes it while it's empty. Desorption follows from that by detailed balance. “At once” marks a constant over kT/h, about 10¹³ s⁻¹, where this theory fails and no spread is given. A reaction's rate is how fast an unreacted site is converted for good, if that were its only reaction. A product can fall back until its by-product leaves, or until a further step uses it up, which is assumed to take a second. Only the time that a site spends unreacted is counted, so a rate can exceed that step's. An H atom that splits off an arriving molecule on a metal is assumed not to return. The rate includes the wait for a molecule, so it can't exceed the collisions, and methods that all reach that limit may still differ on the barrier. Tunnelling, other conformers and a weakly bound molecule's free gliding are left out, so the spread isn't the whole error. These are single steps on an ideal face, and not rates of growth.", "celsius": [150, 250, 350, 450], "gas_pressure_Pa": 10, "log10_collisions_with_a_site_per_second": [4.3, 4.3, 4.2, 4.2], "the_whole_molecule": {"vibrations": "calculated", "entropy_of_adsorption_J_per_mol_K_at_250_C_and_1_bar": -224, "desorption": {"log10_prefactor_per_second_at_250_C": 19.8, "arrhenius_activation_energy_eV_at_250_C": {"r²SCAN+rVV10": 1.21, "rev-vdW-DF2": 0.96, "optB88-vdW": 1.02}, "log10_rate_constant_per_second": {"r²SCAN+rVV10": [5.4, 8.1, 10.0, 11.3], "rev-vdW-DF2": [8.3, 10.5, 12.0, 13.0], "optB88-vdW": [7.6, 10.0, 11.5, 12.6], "spread": [2.9, 2.4, 2.0, 1.7]}}, "log10_share_of_sites_taken_if_it_did_not_react": {"r²SCAN+rVV10": [-1.1, -3.9, -5.8, -7.1], "rev-vdW-DF2": [-4.0, -6.3, -7.8, -8.8], "optB88-vdW": [-3.3, -5.7, -7.3, -8.4], "spread": [2.9, 2.4, 2.0, 1.7]}}, "reactions": [{"equation": "SiMe₂(tBu)(NMe₂) → C₈H₂₀NSi* + H*, by C–H scission", "note": "By r²SCAN+rVV10 at 350 °C its H could return within a second, so its rate holds only if that H is carried off.", "vibrations": "calculated", "over_its_transition_state_from_the_bound_molecule": {"log10_prefactor_per_second_at_250_C": 12.8, "arrhenius_activation_energy_eV_at_250_C": {"r²SCAN+rVV10": 0.3, "rev-vdW-DF2": 0.29, "optB88-vdW": 0.36}, "log10_rate_constant_per_second": {"r²SCAN+rVV10": [9.2, 9.8, 10.3, 10.7], "rev-vdW-DF2": [9.3, 10.0, 10.4, 10.8], "optB88-vdW": [8.5, 9.3, 9.8, 10.3], "spread": [0.8, 0.7, 0.6, 0.5]}}, "log10_reverse_rate_constant_per_second": {"r²SCAN+rVV10": [-4.6, -1.0, 1.3, 3.1], "rev-vdW-DF2": [-3.5, -0.2, 2.1, 3.7], "optB88-vdW": [-3.2, 0.0, 2.2, 3.9], "spread": [1.4, 1.0, 0.9, 0.8]}, "log10_chance_that_a_colliding_molecule_reacts_before_it_leaves": {"r²SCAN+rVV10": [0.0, 0.0, -0.2, -0.7], "rev-vdW-DF2": [0.0, -0.6, -1.6, -2.2], "optB88-vdW": [-0.1, -0.8, -1.7, -2.4], "spread": [0.1, 0.8, 1.5, 1.7]}, "log10_rate_per_site_per_second_if_it_were_the_only_reaction": {"r²SCAN+rVV10": [4.3, 4.3, 4.1, 3.5], "rev-vdW-DF2": [4.3, 3.6, 2.7, 1.9], "optB88-vdW": [4.2, 3.5, 2.5, 1.8], "spread": [0.1, 0.8, 1.6, 1.7]}}, {"equation": "SiMe₂(tBu)(NMe₂) → SiMe₂(tBu)* + NMe₂*", "vibrations": "calculated and estimated", "over_its_transition_state_from_the_bound_molecule": {"log10_prefactor_per_second_at_250_C": 12.8, "log10_rate_constant_per_second": {"r²SCAN+rVV10": [-7.8, -3.8, -1.2, 0.8], "rev-vdW-DF2": [-6.7, -3.0, -0.5, 1.4], "optB88-vdW": [-7.5, -3.6, -1.0, 0.9], "spread": [1.1, 0.8, 0.7, 0.6]}}, "log10_rate_per_site_per_second_if_it_were_the_only_reaction": {"r²SCAN+rVV10": [-8.9, -7.7, -6.9, -6.3], "rev-vdW-DF2": [-10.7, -9.3, -8.2, -7.4], "optB88-vdW": [-10.8, -9.3, -8.3, -7.5], "spread": [1.9, 1.6, 1.4, 1.2]}}]}, "run_times": ["placing of the adsorbate's starts, by geometry alone: 4 s on 4 vCPUs (AMD EPYC).", "relaxations with a learned potential, and not DFT, 2 runs (95 atoms): 2 to 49 s each on one shared H100.", "anneals by molecular dynamics, and relaxations with a learned potential, and not DFT, 3 runs (95 atoms): 47 to 73 s each on one shared H100.", "search for poses with the learned potential PET-MAD-S 1.6.0 and D3 (95 atoms): 638 s on 16 vCPUs (Intel Xeon).", "r²SCAN+rVV10 relaxation, with the learned potential PET-MAD choosing the steps, 8 runs (64 to 95 atoms): 118 to 1,120 s each on 16 vCPUs (AMD EPYC, Intel Xeon).", "r²SCAN+rVV10 single point, with a search for lower electronic states, 9 runs (64 to 95 atoms): 643 to 2,467 s each on 16 vCPUs (AMD EPYC, Intel Xeon).", "r²SCAN+rVV10 relaxation of a molecule in the DFT code, with the learned potential PET-MAD choosing the steps (31 atoms): 48 s on 8 vCPUs (AMD EPYC).", "r²SCAN+rVV10 single point of a molecule in the DFT code, with a search for lower electronic states (31 atoms): 47 s on 8 vCPUs (AMD EPYC).", "search for the step's paths with the learned potential PET-MAD and D3(BJ), 2 runs (95 atoms): 702 to 5,785 s each on 16 vCPUs (AMD EPYC, Intel Xeon).", "r²SCAN+rVV10 search for saddles and their ends in the DFT code, with the learned potential PET-MAD choosing the steps, 3 runs (95 atoms): 2,932 to 8,847 s each on 32 vCPUs (AMD EPYC, Intel Xeon).", "rev-vdW-DF2 single point, with a search for lower electronic states, 4 runs (64 to 95 atoms): 342 to 972 s each on 16 vCPUs (AMD EPYC, Intel Xeon).", "optB88-vdW single point, with a search for lower electronic states, 4 runs (64 to 95 atoms): 237 to 1,181 s each on 16 vCPUs (AMD EPYC, Intel Xeon).", "RPBE single point, with a search for lower electronic states, 4 runs (64 to 95 atoms): 231 to 1,456 s each on 16 vCPUs (AMD EPYC, Intel Xeon).", "rev-vdW-DF2 single point of a molecule in the DFT code, with a search for lower electronic states (31 atoms): 50 s on 8 vCPUs (Intel Xeon).", "optB88-vdW single point of a molecule in the DFT code, with a search for lower electronic states (31 atoms): 55 s on 8 vCPUs (Intel Xeon).", "RPBE single point of a molecule in the DFT code, with a search for lower electronic states (31 atoms): 28 s on 8 vCPUs (Intel Xeon).", "rev-vdW-DF2 single points on 3 structures in the DFT code, with a search for lower electronic states (95 atoms): 989 s on 16 vCPUs (AMD EPYC).", "optB88-vdW single points on 3 structures in the DFT code, with a search for lower electronic states (95 atoms): 1,941 s on 16 vCPUs (AMD EPYC).", "RPBE single points on 3 structures in the DFT code, with a search for lower electronic states (95 atoms): 3,202 s on 16 vCPUs (Intel Xeon).", "r²SCAN+rVV10 single point, with a search for lower electronic states, 4 runs (95 atoms): 329 to 622 s each on 32 vCPUs (AMD EPYC, Intel Xeon).", "r²SCAN+rVV10 relaxation, with the learned potential PET-MAD choosing the steps (95 atoms): 1,530 s on 32 vCPUs (Intel Xeon).", "rev-vdW-DF2 single points on 3 structures in the DFT code, with a search for lower electronic states (95 atoms): 1,433 s on 32 vCPUs (Intel Xeon).", "optB88-vdW single points on 3 structures in the DFT code, with a search for lower electronic states (95 atoms): 879 s on 32 vCPUs (AMD EPYC).", "RPBE single points on 3 structures in the DFT code, with a search for lower electronic states (95 atoms): 755 s on 32 vCPUs (AMD EPYC).", "r²SCAN+rVV10 force constants by finite differences in the DFT code, 10 runs (64 to 95 atoms): 349 to 9,314 s each on 16 vCPUs (AMD EPYC, Intel Xeon).", "r²SCAN+rVV10 force constants by finite differences in the DFT code (31 atoms): 2,394 s on 8 vCPUs (Intel Xeon)."]}